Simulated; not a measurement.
{"formula": "Sn3GeO8", "space_group": "Immm", "property": "core-level binding energy in X-ray photoemission", "of": {"line": "Ge 3d5/2"}, "method": {"name": "HSE06 without the valence electrons' spin–orbit coupling, with a core electron taken out of one atom in a supercell of 48 atoms, and the valence electrons relaxed (ΔSCF)", "program": "dft", "known_error": "In our tests without moments, this calculation in HSE06 put 15 measured lines of elements past Ti too low by 0.4 to 2.8 eV, so only differences between one element's crystals should be set against measurements."}, "notes": ["The hole leaves the supercell charged. The DFT code adds 0.61 eV for its periodic images, with the electrons' permittivity of 4.0 to 4.4 that it gives in r²SCAN.", "Counted from the valence band's top, an energy tells as much of that top as of the atom's charge, and a spectrum that is counted from the Fermi level would lie higher.", "The energies are the calculation's own, with no measured line to set their scale. In the supercell, the DFT code's search for a lower state of the electrons was off. Satellites, vibrations and surfaces are left out.", "The remaining notes are on the crystal's structure and ground state.", "The gap of an oxide of Zn, Cd, In or tetravalent Sn in r²SCAN is often half the real one."], "structure": {"cell": {"a": 6.239, "b": 6.609, "c": 6.627}, "sites": [["Sn", "2a", 0, 0, 0], ["Sn", "4f", 0.2494, 0.5, 0], ["Ge", "2b", 0, 0.5, 0.5], ["O", "4g", 0, 0.3028, 0], ["O", "4h", 0, 0.2028, 0.5], ["O", "8m", 0.2675, 0, 0.1874]], "relaxed_in": "r²SCAN", "starting_structure": "an ordered model of a disordered alloy, made by putting other elements into a structure from the Materials Project or the Crystallography Open Database and relaxing it with the learned potential PET-OMat"}, "values": {"binding_energy_from_the_valence_band_top_eV": 28.58, "counted_from": "the valence band's top"}, "ground_state": {"method": "r²SCAN", "program": "dft", "energy_above_hull_meV_per_atom": 35, "magnetic_order": "none"}, "notes_on_the_results": {"notes": ["The same calculation in plain r²SCAN gives 30.26 eV. Part of that difference is the core's own, and alike in all of the element's crystals."]}, "run_times": {"this_property": ["HSE06 single point (12 atoms, 4×4×4 k-mesh): 29 s on 16 vCPUs (Intel Xeon).", "r²SCAN DFPT permittivity and Born charges with their ground state (12 atoms, 5×5×5 k-mesh, further k-points of its own for the field's response): 25 s on 16 vCPUs (AMD EPYC).", "pydefect, image-charge correction: 2 s on 4 vCPUs (AMD EPYC).", "HSE06 ΔSCF core-level binding energy from a ground state and a spin-polarised core-hole run (48 atoms, 16 k-points): 15 min on 16 vCPUs (AMD EPYC).", "r²SCAN single point (12 atoms, 4×4×4 k-mesh): 5 s on 4 vCPUs (AMD EPYC).", "r²SCAN ΔSCF core-level binding energy from a ground state and a spin-polarised core-hole run (48 atoms, 16 k-points): 31 s on 16 vCPUs (AMD EPYC).", "Together these used 4.4 vCPU-hours."]}}